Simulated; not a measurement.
{"formula": "Cu3AsS4", "space_group": "I-42m", "property": "effective masses", "method": {"name": "HSE06 with spin–orbit coupling and without phonons, as the bare bands' conductivity masses, averaged over each edge's carriers at 300 K", "program": "dft"}, "notes": ["Coordinates of k are in the reciprocal axes of the conventional cell.", "The remaining notes are on the crystal's structure and ground state.", "r²SCAN puts Cu's and Ag's filled d levels too high, so such a compound's gap is typically 0.6 to 1.1 eV too narrow, and can close."], "caution": "Some of these results are doubtful; see the notes after them.", "structure": {"cell": {"a": 5.258, "c": 10.481}, "sites": [["Cu", "2a", 0, 0, 0], ["Cu", "4d", 0, 0.5, 0.25], ["As", "2b", 0, 0, 0.5], ["S", "8i", 0.2531, 0.2531, 0.1258]], "relaxed_in": "r²SCAN", "starting_structure": "a calculated one from the Materials Cloud three-dimensional crystals database, as copied in the data set Massive Atomic Diversity"}, "values": {"electron_mass_mₑ": 0.48, "electron_mass_in_the_lightest_direction_mₑ": 0.42, "electron_mass_in_the_heaviest_direction_mₑ": 0.65, "electron_density_of_states_mass_mₑ": 0.73, "effective_density_of_conduction_states_at_300_K_per_cm3": 1.6e+19, "hole_mass_mₑ": 0.69, "hole_mass_in_the_lightest_direction_mₑ": 0.66, "hole_mass_in_the_heaviest_direction_mₑ": 0.7, "hole_density_of_states_mass_mₑ": 1.3, "effective_density_of_valence_states_at_300_K_per_cm3": 3.7e+19}, "ground_state": {"method": "r²SCAN", "program": "dft", "energy_above_hull_meV_per_atom": 22, "magnetic_order": "none"}, "notes_on_the_results": {"notes": ["Electrons at 300 K, from the DFT code's levels in HSE06, with spin–orbit coupling. The sums are on a k-mesh of 11,520 points, which is filled where there are carriers. HSE06's levels were found at 91 distinct points, and give a gap of 0.72 eV. The electrons lie in two valleys at the zone-boundary point k = (0.5, 0.5, 0). Another minimum is 0.15 eV further from the gap, in one valley at Γ.", "Over all their valleys, the conductivity mass is 0.42 mₑ in the ab plane and 0.65 along c, with a harmonic mean of 0.48. The density-of-states mass is 0.73 mₑ, and so the complexity factor is 1.9, which is that mass over the conductivity mass's harmonic mean in all three directions, both unrounded, to the power 3/2. Among the calculated states within 0.1 eV of the edge and the valleys within 0.2 eV, the next band lies at least 1.40 eV higher at the same wavevector.", "HSE06 can misplace one valley against another by 0.1 eV. The assured values, the least that are left with any one moved that far, though none beyond 0.2 eV is moved towards the edge, are 0.73 mₑ for the density-of-states mass and 1.9 for the complexity factor. With such a move either way, of the farther valleys too, or with none, the conductivity mass is estimated at 0.41 to 0.42 mₑ in whichever direction is then lightest, and 0.62 to 0.65 in the heaviest.", "Holes at 300 K, from the DFT code's levels in HSE06, with spin–orbit coupling. The sums are on a k-mesh of 6,480 points, which is filled where there are carriers. HSE06's levels were found at 86 distinct points, and give a gap of 0.72 eV. The holes lie in one valley at Γ.", "Over all their valleys, the conductivity mass is 0.70 mₑ in the ab plane and 0.66 along c, with a harmonic mean of 0.69. The density-of-states mass is 1.31 mₑ, and so the complexity factor is 2.6, which is that mass over the conductivity mass's harmonic mean in all three directions, both unrounded, to the power 3/2. Somewhere among the calculated states within 0.1 eV of the edge, the band meets the next."], "on_the_method": {"known_error": "We have no test on so narrow a gap, and in our tests on 15 crystals without moments and with gaps over 1 eV, HSE06's electron masses were typically 10% from the measured ones, while holes' are less sure."}}, "run_times": {"this_property": ["HSE06 single point with band energies, 2 runs (8 atoms, 5×5×5 k-mesh): 64 s (bands at 3 k-points) and 80 s (bands at 4 k-points) on 16 vCPUs (AMD EPYC).", "HSE06 single point (8 atoms, 5×5×5 k-mesh): 30 s on 16 vCPUs (AMD EPYC).", "r²SCAN single point with band energies, 2 runs (8 atoms, 75 k-points, bands at 37 k-points): 6 s each on 4 vCPUs (AMD EPYC).", "HSE06+SOC single point with band energies, 22 runs (8 atoms, 75 k-points): from 3.0 min (bands at 2 k-points) to 17 min (bands at 16 k-points) on 16 vCPUs, summing to 2.6 h.", "Together these used 43 vCPU-hours."]}}